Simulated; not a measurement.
{"formula": "PdGaCrO6", "space_group": "P4_2nm", "property": "shifts of the vibrations at Γ with pressure", "method": {"name": "harmonic modes at Γ, from force constants by displacements in r²SCAN, in cells with 1% less and more volume, with the shape and atoms relaxed, in the same magnetic order", "program": "The DFT code, with our own scripts for the modes and their slopes", "known_error": "We haven't tested a magnet's slopes against measurement, but in 14 insulators without moments, half of 62 measured slopes, all under 10 cm⁻¹ per GPa, were met within 0.4."}, "notes": ["A Grüneisen parameter is −d ln ν/d ln V, and a slope is that times the frequency over the bulk modulus, both at zero pressure and 0 K.", "In our tests, two codes' Grüneisen parameters differed by up to 0.15 for lines above 170 cm⁻¹, and mostly by up to 0.4 for those from 90 to 150, and none under 90 was compared. For a line near 90 cm⁻¹ that pressure softens fast, they were −5.9 and −4.4.", "Polar modes are taken at their transverse frequencies.", "The remaining notes are on the crystal's structure and ground state.", "r²SCAN can choose the wrong magnetic order, or give one to a crystal that really has none."], "caution": "The crystal's structure or ground state is in some doubt; see the notes after the results.", "values": {"highest_mode_slope_cm-1_per_GPa": 5.6, "highest_mode_gruneisen_parameter": 1.72, "least_gruneisen_parameter_of_modes_from_50_cm-1": -4.7, "modes": [{"frequency_cm-1": 115, "symmetry": "E", "allowed_in": "Raman and infrared", "gruneisen_parameter": 3.4, "slope_cm-1_per_GPa": 1.7, "kinetic_energy_and_motion": "Ga 56%, Cr 37%"}, {"frequency_cm-1": 137, "symmetry": "B1", "allowed_in": "Raman", "gruneisen_parameter": -4.7, "slope_cm-1_per_GPa": -2.8, "kinetic_energy_and_motion": "O 100%"}, {"frequency_cm-1": 158, "symmetry": "E", "allowed_in": "Raman and infrared", "gruneisen_parameter": 0.8, "slope_cm-1_per_GPa": 0.6, "kinetic_energy_and_motion": "Pd 57%, O 18%"}, {"frequency_cm-1": 195, "symmetry": "B2", "allowed_in": "Raman", "gruneisen_parameter": 0.94, "slope_cm-1_per_GPa": 0.8, "kinetic_energy_and_motion": "Ga 46%, Pd 36%"}, {"frequency_cm-1": 212, "symmetry": "E", "allowed_in": "Raman and infrared", "gruneisen_parameter": 2.26, "slope_cm-1_per_GPa": 2.1, "kinetic_energy_and_motion": "Ga 63%, O 23%"}, {"frequency_cm-1": 226, "symmetry": "A2", "allowed_in": "neither Raman nor infrared", "gruneisen_parameter": -0.71, "slope_cm-1_per_GPa": -0.7, "kinetic_energy_and_motion": "O 100%"}, {"frequency_cm-1": 266, "symmetry": "E", "allowed_in": "Raman and infrared", "gruneisen_parameter": 3.42, "slope_cm-1_per_GPa": 4.0, "kinetic_energy_and_motion": "Cr 52%, O 27%, Ga 19%"}, {"frequency_cm-1": 276, "symmetry": "B2", "allowed_in": "Raman", "gruneisen_parameter": 1.12, "slope_cm-1_per_GPa": 1.3, "kinetic_energy_and_motion": "Pd 48%, Ga 35%, O 16%"}, {"frequency_cm-1": 280, "symmetry": "E", "allowed_in": "Raman and infrared", "gruneisen_parameter": 0.93, "slope_cm-1_per_GPa": 1.1, "kinetic_energy_and_motion": "O 61%, Pd 18%"}, {"frequency_cm-1": 290, "symmetry": "A2", "allowed_in": "neither Raman nor infrared", "gruneisen_parameter": -0.12, "slope_cm-1_per_GPa": -0.1, "kinetic_energy_and_motion": "O 100%"}, {"frequency_cm-1": 296, "symmetry": "A1", "allowed_in": "Raman and infrared", "gruneisen_parameter": 1.19, "slope_cm-1_per_GPa": 1.5, "kinetic_energy_and_motion": "Ga 69%, Pd 26%"}, {"frequency_cm-1": 323, "symmetry": "E", "allowed_in": "Raman and infrared", "gruneisen_parameter": 0.62, "slope_cm-1_per_GPa": 0.9, "kinetic_energy_and_motion": "O 60%, Pd 27%"}, {"frequency_cm-1": 332, "symmetry": "B2", "allowed_in": "Raman", "gruneisen_parameter": 1.13, "slope_cm-1_per_GPa": 1.6, "kinetic_energy_and_motion": "Cr 60%, O 29%"}, {"frequency_cm-1": 340, "symmetry": "E", "allowed_in": "Raman and infrared", "gruneisen_parameter": 0.96, "slope_cm-1_per_GPa": 1.4, "kinetic_energy_and_motion": "O 47%, Pd 25%, Cr 19%"}, {"frequency_cm-1": 351, "symmetry": "E", "allowed_in": "Raman and infrared", "gruneisen_parameter": 0.55, "slope_cm-1_per_GPa": 0.8, "kinetic_energy_and_motion": "O 64%, Cr 28%"}, {"frequency_cm-1": 353, "symmetry": "B1", "allowed_in": "Raman", "gruneisen_parameter": 0.41, "slope_cm-1_per_GPa": 0.6, "kinetic_energy_and_motion": "O 100%"}, {"frequency_cm-1": 384, "symmetry": "A1", "allowed_in": "Raman and infrared", "gruneisen_parameter": 0.81, "slope_cm-1_per_GPa": 1.3, "kinetic_energy_and_motion": "Cr 66%, Pd 23%"}, {"frequency_cm-1": 395, "symmetry": "B1", "allowed_in": "Raman", "gruneisen_parameter": 0.66, "slope_cm-1_per_GPa": 1.1, "kinetic_energy_and_motion": "O 100%"}, {"frequency_cm-1": 415, "symmetry": "A2", "allowed_in": "neither Raman nor infrared", "gruneisen_parameter": 0.69, "slope_cm-1_per_GPa": 1.2, "kinetic_energy_and_motion": "O 100%"}, {"frequency_cm-1": 471, "symmetry": "E", "allowed_in": "Raman and infrared", "gruneisen_parameter": 1.61, "slope_cm-1_per_GPa": 3.3, "kinetic_energy_and_motion": "O 99%; stretches Cr–O and Ga–O"}, {"frequency_cm-1": 499, "symmetry": "E", "allowed_in": "Raman and infrared", "gruneisen_parameter": 1.82, "slope_cm-1_per_GPa": 3.9, "kinetic_energy_and_motion": "O 92%; stretches Cr–O and Ga–O"}, {"frequency_cm-1": 516, "symmetry": "A1", "allowed_in": "Raman and infrared", "gruneisen_parameter": 1.44, "slope_cm-1_per_GPa": 3.2, "kinetic_energy_and_motion": "O 70%; stretches Cr–O"}, {"frequency_cm-1": 529, "symmetry": "B2", "allowed_in": "Raman", "gruneisen_parameter": 1.78, "slope_cm-1_per_GPa": 4.1, "kinetic_energy_and_motion": "O 96%; stretches Ga–O and Cr–O"}, {"frequency_cm-1": 546, "symmetry": "E", "allowed_in": "Raman and infrared", "gruneisen_parameter": 1.58, "slope_cm-1_per_GPa": 3.8, "kinetic_energy_and_motion": "O 96%"}, {"frequency_cm-1": 565, "symmetry": "A1", "allowed_in": "Raman and infrared", "gruneisen_parameter": 1.53, "slope_cm-1_per_GPa": 3.8, "kinetic_energy_and_motion": "O 97%; stretches Ga–O and Cr–O"}, {"frequency_cm-1": 570, "symmetry": "E", "allowed_in": "Raman and infrared", "gruneisen_parameter": 2.67, "slope_cm-1_per_GPa": 6.6, "kinetic_energy_and_motion": "O 91%"}, {"frequency_cm-1": 581, "symmetry": "A1", "allowed_in": "Raman and infrared", "gruneisen_parameter": 1.39, "slope_cm-1_per_GPa": 3.5, "kinetic_energy_and_motion": "O 97%"}, {"frequency_cm-1": 581, "symmetry": "B2", "allowed_in": "Raman", "gruneisen_parameter": 1.2, "slope_cm-1_per_GPa": 3.0, "kinetic_energy_and_motion": "O 87%"}, {"frequency_cm-1": 586, "symmetry": "E", "allowed_in": "Raman and infrared", "gruneisen_parameter": 1.58, "slope_cm-1_per_GPa": 4.0, "kinetic_energy_and_motion": "O 97%"}, {"frequency_cm-1": 619, "symmetry": "B2", "allowed_in": "Raman", "gruneisen_parameter": 1.41, "slope_cm-1_per_GPa": 3.8, "kinetic_energy_and_motion": "O 88%"}, {"frequency_cm-1": 625, "symmetry": "E", "allowed_in": "Raman and infrared", "gruneisen_parameter": 1.76, "slope_cm-1_per_GPa": 4.8, "kinetic_energy_and_motion": "O 88%; stretches Ga–O"}, {"frequency_cm-1": 627, "symmetry": "A1", "allowed_in": "Raman and infrared", "gruneisen_parameter": 1.71, "slope_cm-1_per_GPa": 4.7, "kinetic_energy_and_motion": "O 99%"}, {"frequency_cm-1": 673, "symmetry": "B2", "allowed_in": "Raman", "gruneisen_parameter": 1.56, "slope_cm-1_per_GPa": 4.5, "kinetic_energy_and_motion": "O 84%; stretches Cr–O"}, {"frequency_cm-1": 716, "symmetry": "B2", "allowed_in": "Raman", "gruneisen_parameter": 1.95, "slope_cm-1_per_GPa": 6.1, "kinetic_energy_and_motion": "O 94%; stretches Cr–O and Ga–O"}, {"frequency_cm-1": 733, "symmetry": "A1", "allowed_in": "Raman and infrared", "gruneisen_parameter": 1.98, "slope_cm-1_per_GPa": 6.3, "kinetic_energy_and_motion": "O 98%"}, {"frequency_cm-1": 733, "symmetry": "A1", "allowed_in": "Raman and infrared", "gruneisen_parameter": 1.66, "slope_cm-1_per_GPa": 5.3, "kinetic_energy_and_motion": "O 100%; stretches Ga–O and Cr–O"}, {"frequency_cm-1": 753, "symmetry": "B2", "allowed_in": "Raman", "gruneisen_parameter": 1.72, "slope_cm-1_per_GPa": 5.6, "kinetic_energy_and_motion": "O 98%; stretches Ga–O and Cr–O"}], "bulk_modulus_GPa": 230, "percent_change_of_axes_for_1_percent_of_volume": {"a": 0.39, "c": 0.21}}, "structure": {"cell": {"a": 4.47, "c": 8.937}, "sites": [["Pd", "2a", 0, 0, 0], ["Ga", "2a", 0, 0, 0.3323], ["Cr", "2a", 0, 0, 0.665], ["O", "4c", 0.1887, 0.1887, 0.5045], ["O", "4c", 0.1906, 0.1906, 0.8234], ["O", "4c", 0.2038, 0.2038, 0.1689]], "relaxed_in": "r²SCAN", "starting_structure": "a calculated one from the Alexandria database"}, "ground_state": {"method": "r²SCAN", "program": "dft", "energy_above_hull_meV_per_atom": 70, "magnetic_order": "antiferromagnetic"}, "notes_on_the_results": {"notes": ["A separate calculation of its harmonic spectrum, by frozen waves, found no imaginary mode at its own wavevectors.", "The remaining notes are on the crystal's structure and ground state.", "Without a U, the gap in r²SCAN of a compound with moments on an open d shell can be several times too narrow."]}, "run_times": {"this_property": ["r²SCAN relaxation in a fixed cell, 5 runs (18 atoms, 216 k-points, spin-polarised): from 23 s (1 step) to 49 s (5 steps) on 16 vCPUs (AMD EPYC), summing to 3.1 min.", "r²SCAN finite-difference Γ-point phonons with their ground state, 3 runs (18 atoms, 216 k-points, spin-polarised): 17 to 18 min each on 16 vCPUs (Intel Xeon), summing to 52 min.", "Together these used 15 vCPU-hours."]}}